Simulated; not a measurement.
{"formula": "CaSnSe2", "space_group": "R-3m", "property": "spin–orbit splittings at the band edges", "method": {"name": "r²SCAN with spin–orbit coupling", "program": "dft", "known_error": "In our tests on 11 semiconductors with no atom heavier than tellurium, r²SCAN's split-off energies were typically 5% under the measured ones (in Carrier and Wei, arXiv:cond-mat/0403409), while its gaps are usually too narrow, and its spin splittings have had only one test against measurement (Sakano et al., arXiv:1205.3005)."}, "notes": ["The bands, and so the gap, were made self-consistent with spin–orbit coupling, with no atom moved.", "The crystal has an inversion, which with time reversal keeps every level twofold, so no band's spins are split.", "Coordinates of k are in the reciprocal axes of the conventional cell.", "The remaining notes are on the crystal's structure and ground state.", "The gap in r²SCAN+rVV10 is typically 20 to 30% too narrow, by our tests."], "caution": "The crystal's structure or ground state is in some doubt; see the notes after the results.", "structure": {"cell": {"a": 4.212, "c": 20.916}, "sites": [["Ca", "3a", 0, 0, 0], ["Sn", "3b", 0, 0, 0.5], ["Se", "6c", 0, 0, 0.2526]], "relaxed_in": "r²SCAN+rVV10", "starting_structure": "a calculated one from the Alexandria database"}, "values": {"r²SCAN_gap_without_the_coupling_eV": 1.25, "r²SCAN_gap_with_the_coupling_eV": 1.19, "valence_top_at": "zone-boundary point k = (0, 0, 1.5)", "conduction_bottom_at": "zone-boundary point k = (0, 0, 1.5)", "valence_spin_splitting_meV": 0, "valence_spin_splitting_coefficient_α_eV_Å": 0, "conduction_spin_splitting_meV": 0, "conduction_spin_splitting_coefficient_α_eV_Å": 0}, "ground_state": {"method": "r²SCAN+rVV10", "program": "dft", "energy_above_hull_meV_per_atom": 73, "magnetic_order": "none"}, "notes_on_the_results": {"notes": ["Without the coupling, neither edge is a threefold level that lies clear of the other bands, so no split-off energy is given.", "The remaining notes are on the crystal's structure and ground state.", "Another structure of this formula, one from Alexandria in space group P4/mmm, lies 49 meV per atom below the crystal."]}, "run_times": {"this_property": ["r²SCAN single point, 2 runs (4 atoms): 4 s (108 k-points) and 6 s (392 k-points) on 4 vCPUs (Intel Xeon).", "r²SCAN single point with band energies, 2 runs (4 atoms, 108 k-points): 5 s (bands at 12 k-points) and 8 s (bands at 68 k-points) on 4 vCPUs (Intel Xeon).", "r²SCAN+SOC single point with band energies (4 atoms, 108 k-points, with a search for the band edges over many further k-points): 11 s on 16 vCPUs (Intel Xeon).", "Together these used 4.5 vCPU-minutes."]}}